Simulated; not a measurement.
{"property": "capture of carriers at a defect's level", "host": "rhombohedral LaAlO₃", "formula": "LaAlO3", "space_group": "R-3c", "defect": "Co on a site of Al", "symbol": "Co_Al", "level": "(0/-1)", "method": "Every value is calculated by DFT, and not measured, in our plane-wave PAW DFT code. Each is under its method's name: the screened hybrid HSE06; DD-r²SCAN, which is r²SCAN with a share of 1/ε∞ = 0.226 of unscreened exact exchange; the middle-range hybrid HISS; or plain r²SCAN, whose gap is too narrow. The cell has 160 sites, on r²SCAN's lattice, with one mean-value k-point and smooth cutoffs centred on 510 eV (HSE06 and HISS) and 540 eV (DD-r²SCAN and r²SCAN). Each charge's start came from a search of many sites, shapes and spins in r²SCAN and HSE06. HSE06 relaxed those starts. To find two states that a downhill path joins, one charge's structure is then given the other charge and relaxed. Each method relaxed both states at those spins, and followed each along the line through the minima, with closed shells kept unpolarised. Lower electronic states were searched for at both minima's structures, and not at the other points. The points take a looser SCF tolerance than the default, which moved a test's energy by under 0.2 meV. Where the carrier leaves its orbital on the defect, the difference of the two curves is extended as a straight line. Levels have Kumagai and Oba's correction (Phys. Rev. B 89, 195205), and count from that method's own band edges. The ions beyond the cell are added, as a second vibration that a point charge displaces, to the relaxation energies, Huang–Rhys factors, light, barriers and cross-sections. Cross-sections follow Alkauskas, Yan and Van de Walle (Phys. Rev. B 90, 075202), on each method's anharmonic curves. All take HSE06's electron–phonon coupling with the bands within 26 meV of the edge, uncorrected for the cell's charge, and a point charge's Sommerfeld factor at HSE06's harmonic mean mass. That analysis is by our own code. There is no spin–orbit coupling, dispersion term, vibrational entropy or narrowing of the gap by vibrations.", "lab_check": {"result": "This kind missed most of the marks that were set before it was compared with measurements. Only its levels passed. The figures are HSE06's, mostly for Si, Ge and GaN, and no gate oxide or silicon nitride was checked.", "levels": "Passed in HSE06 and DD-r²SCAN, and missed in the other two. 55 of 57 were found, and missed by 0.13 eV on average (10% of the gap), and by up to 0.67. DD-r²SCAN's missed by 0.13, HISS's by 0.18 and r²SCAN's by 0.28. Differences within a host missed by 0.14 eV, which is 90% of their mean size, though those over 0.2 eV had the right sign in 93% of pairs. The only three in oxides (Ga₂O₃ and ZnO) were all about 0.4 eV too shallow (34 to 71% of their depth). HSE06's gaps of GaN and AlN are 8% too narrow, and the other hybrids' 5 to 16% too wide. Oxides' gaps may be further off.", "relaxation_energies": "Missed. 20 were too large by 0.17 eV on average (53% of the measured mean), as an offset and not a factor, and the other hybrids' were larger still. In GaN about 0.07 eV of that comes from how the measured ones are defined. Changes within a host were good to 28%, and those over 0.1 eV had the right sign in 96% of pairs. Ten phonon energies were 37% too low, largely as they leave out the ions beyond the cell.", "light": "Missed. All 16 energies were too low, by 0.45 eV on average (17%; DD-r²SCAN's missed by 12% and HISS's by 11%) and by up to 1.3 in ZnO, though changes over 0.2 eV within a host all had the right sign. Ten widths in GaN were within 11% on average, but their order was unreliable.", "cross_sections": "Missed badly. 30 of 44 got a value. The 16 that release under three times their relaxation energy were off by a median factor of 10, and by up to 10⁵. The other 14 were off by a median factor of about 6,000, and by up to 10¹⁰ or more, nearly all too low, as were all 7 at attractive centres.", "barriers": "Missed. The cross-sections' own had a value for only 11, which missed by 0.02 eV on average, or as much as their size. Of the 16 classical barriers on the curves, 8 were under 0.1 eV, and the rest were 0.12 to 2.3 eV. So a high barrier or a small cross-section here doesn't show that the real capture is slow."}, "known_error": "A random sample, of 69 levels of 25 defects, was repeated in HSE06 in a cell about twice as large, at one k-point. In gaps over 2 eV the levels moved by 0.3% of the gap on average, the relaxation energies by 1.5% of their mean and the barriers by 5% of theirs. In narrower gaps those were 1.3%, 7% and 27%, the last mostly in a few cases. Cross-sections typically moved under twofold, but at worst by over 10⁵ (in Ge). By the later, fuller set of those repeats, about one in nine distances between the minima, and one in seven Huang–Rhys factors, moved by 10% or more. Searching 26 crossings in all coordinates changed their barriers by about 20% of their mean, and lowered 5 by over 0.1 eV. In a small cell, VASP's HSE06 repeated 172 sums of the two relaxation energies to 0.3% of their mean in the wider gaps, and to 0.5% in the narrower. In one more it ended in another electronic state, and was 55% higher. A barrier that rests on an extended curve is rough. Searching 47 defects again, with three times the random moves, found a state that was over 0.1 eV lower at 5 of their 154 stable charges (3%), all in oxides.", "definitions": "Q is the mass-weighted distance along the straight line from the higher charge's minimum (x = 0) to the lower's (x = 1). A charge's relaxation energy is its energy at the other's structure above its own minimum. Its phonon energy is from the cell's curvature along Q about that minimum, and its Huang–Rhys factor counts the phonons in its relaxation. A barrier on the curves is the least classical energy at which the two states meet, with the carrier at its band's edge. Tunnelling or a crossing off the line can make a real activation energy far lower, and a repulsive centre's field adds to it. Marcus's is (released − λ)²/4λ, for the mean relaxation energy λ, where the two are within twofold. A capture is inverted if it releases more than the final charge's relaxation energy. Light's energies are vertical ones, between the level and that band's edge. They're given where they lie in the gap and both charges keep the carrier on the defect, and don't show that it glows. A width is at half height, for a Gaussian. It takes one vibration along the line for all those in the cell, and so is narrower than they would give wherever soft and stiff ones both take part. A cross-section is for direct capture by many phonons alone, into one final structure, and is the coefficient over √(3kT/m), with the density-of-states mass. It leaves out capture through excited or hydrogen-like states, other vibrations, Auger capture and light, so a real one can be far larger. The carrier is taken to be in its band, though many oxides trap holes by themselves. A host's atom between the sites, with an empty site beside it, has sometimes just swung aside by about 1 Å, with its bonds whole. A small v is a vacancy.", "notes_with_values_in_HSE06_unless_they_name_another_method": ["Some of these results are doubtful; see the notes after them."], "band_gap_eV": {"HSE06": 5.47, "DD-r²SCAN": 6.24, "HISS": 6.16, "r²SCAN": 4.39}, "level_above_valence_band_eV": {"HSE06": 3.17, "DD-r²SCAN": 3.44, "HISS": 3.46, "r²SCAN": 2.83}, "distance_between_the_minima_u½Å": {"HSE06": 1.92, "DD-r²SCAN": 1.83, "HISS": 1.74, "r²SCAN": 1.82}, "longest_move_of_an_atom_Å": {"HSE06": 0.14, "DD-r²SCAN": 0.13, "HISS": 0.12, "r²SCAN": 0.12}, "part_of_each_relaxation_energy_from_ions_beyond_the_cell_eV": 0.33, "states": [{"charge": 0, "net_spin_μB": 0, "structure_in_HSE06": "One Co lies on a 6-fold site of Al, with 6 O at 1.91 Å.", "relaxation_energy_eV": {"HSE06": 1.29, "DD-r²SCAN": 1.4, "HISS": 1.42, "r²SCAN": 1.17}, "phonon_energy_meV": {"HSE06": 48, "DD-r²SCAN": 53, "HISS": 57, "r²SCAN": 48}, "Huang_Rhys_factor": {"HSE06": 24.0, "DD-r²SCAN": 24.0, "HISS": 24.0, "r²SCAN": 22.0}}, {"charge": -1, "net_spin_μB": 1, "structure_in_HSE06": "One Co lies on a 6-fold site of Al, with 6 O at 1.97 to 2.04 Å.", "relaxation_energy_eV": {"HSE06": 1.35, "DD-r²SCAN": 1.46, "HISS": 1.49, "r²SCAN": 1.21}, "phonon_energy_meV": {"HSE06": 48, "DD-r²SCAN": 53, "HISS": 56, "r²SCAN": 47}, "Huang_Rhys_factor": {"HSE06": 26.0, "DD-r²SCAN": 26.0, "HISS": 25.0, "r²SCAN": 23.0}}], "electron_capture": {"reaction": "Co_Al(0) + e⁻ → Co_Al(-1)", "centre": "neutral", "energy_released_eV": {"HSE06": 2.29, "DD-r²SCAN": 2.8, "HISS": 2.7, "r²SCAN": 1.56}, "barrier_rests_on_an_extended_curve_in": "HSE06, DD-r²SCAN, HISS and r²SCAN", "barrier_on_the_curves_eV": {"r²SCAN": 0.03}, "Marcus's_barrier_eV": {"HSE06": 0.18, "DD-r²SCAN": 0.33, "HISS": 0.26, "r²SCAN": 0.03}, "emitted_light_eV": {"HSE06": 0.94, "DD-r²SCAN": 1.34, "HISS": 1.2, "r²SCAN": 0.35}, "its_width_at_0_K_eV": {"HSE06": 0.65, "DD-r²SCAN": 0.7, "HISS": 0.72}, "absorbed_light_that_frees_the_carrier_eV": {"HSE06": 3.59, "DD-r²SCAN": 4.2, "HISS": 4.12, "r²SCAN": 2.73}, "direct_multiphonon_cross_section_at_300_K_cm²": {"HSE06": 6.8e-18, "DD-r²SCAN": 3.4e-19, "HISS": 1.3e-18, "r²SCAN": 1.4e-16}, "its_range_among_the_hybrids_in_decades": 1.3, "in_HSE06": {"coupling_eV_per_u½Å": 0.0071, "coupling_taken_at": "Co_Al(-1)", "Sommerfeld_factor_at_300_K": 1.0, "coefficient_at_300_K_cm³_per_s": 1e-10, "cross_section_cm²": {"150 K": 5e-18, "450 K": 1.1e-17}, "its_activation_energy_near_300_K_eV": 0.03}}, "hole_capture": {"reaction": "Co_Al(-1) + h⁺ → Co_Al(0)", "centre": "attractive", "energy_released_eV": {"HSE06": 3.17, "DD-r²SCAN": 3.44, "HISS": 3.46, "r²SCAN": 2.83}, "Marcus's_barrier_eV": {"HSE06": 0.65, "DD-r²SCAN": 0.71, "HISS": 0.69, "r²SCAN": 0.57}, "emitted_light_eV": {"HSE06": 1.88, "DD-r²SCAN": 2.04, "HISS": 2.04, "r²SCAN": 1.66}, "its_width_at_0_K_eV": {"HSE06": 0.61, "DD-r²SCAN": 0.65, "HISS": 0.67, "r²SCAN": 0.59}, "absorbed_light_that_frees_the_carrier_eV": {"HSE06": 4.53, "DD-r²SCAN": 4.9, "HISS": 4.95, "r²SCAN": 4.04}, "doubts_on_the_cross_section": "The coupling is that of one of several orbitals of nearly the same energy, so the carrier's own may differ. An attractive centre often captures much faster through its hydrogen-like states.", "direct_multiphonon_cross_section_at_300_K_cm²": {"HSE06": 5.7e-23, "DD-r²SCAN": 1.7e-23, "HISS": 3.2e-23, "r²SCAN": 4.9e-22}, "its_range_among_the_hybrids_in_decades": 0.5, "in_HSE06": {"coupling_eV_per_u½Å": 0.0018, "coupling_taken_at": "Co_Al(0)", "Sommerfeld_factor_at_300_K": 7.6, "coefficient_at_300_K_cm³_per_s": 4.1e-16, "cross_section_cm²": {"150 K": 1.5e-23, "450 K": 4.1e-22}, "its_activation_energy_near_300_K_eV": 0.1}}, "agreement_between_methods": {"the_level_lies": {"in the gap's upper half": "HSE06, DD-r²SCAN, HISS and r²SCAN"}, "the_lower_barrier_on_the_curves_is": {"the electron's": "HSE06, DD-r²SCAN, HISS and r²SCAN"}, "the_electron's_capture_is": {"inverted": "HSE06, DD-r²SCAN, HISS and r²SCAN"}, "the_hole's_capture_is": {"inverted": "HSE06, DD-r²SCAN, HISS and r²SCAN"}, "range_of_λ_among_the_hybrids_as_percent_of_its_mean": 9}, "atoms_in_HSE06": {"orbital_that_takes_the_carrier": "By Löwdin's projections at x = 0.5 and one k-point, which can make like atoms differ, it has 69% on Co1 (mostly d), 7% on O3 (mostly p), 7% on O2 (mostly p), 6% on O1 (mostly p) and 6% on O4 (mostly p), and 0% on the half of the atoms that is furthest from the defect.", "bonds_and_near_distances_that_change_most_Å_from_0_to_-1": ["O3–Co1 1.911 → 2.039", "O2–Co1 1.911 → 2.039", "O1–Co1 1.911 → 2.012", "O4–Co1 1.911 → 2.012", "Al1–O3 1.919 → 1.830", "Al2–O2 1.919 → 1.830"], "columns": "atom | place at x = 0, in Å from the defect's middle | move to x = 1, in Å | moments at x = 0 and 1, in μB | Bader charges likewise", "nearest_atoms": ["Co1 | 0.00 0.00 0.00 | 0.00 0.00 0.00 | 0.00 0.88 | 1.54 1.29", "O1 | -0.20 -1.55 -1.09 | -0.03 -0.07 -0.08 | 0.00 0.02 | -1.42 -1.49", "O2 | 1.24 -0.95 1.10 | 0.08 -0.10 0.05 | 0.00 0.04 | -1.42 -1.50", "O3 | -1.24 0.95 -1.10 | -0.08 0.10 -0.05 | 0.00 0.04 | -1.42 -1.50", "O4 | 0.20 1.55 1.09 | 0.03 0.07 0.08 | 0.00 0.02 | -1.42 -1.49", "O5 | 1.45 0.59 -1.09 | 0.05 0.03 -0.02 | 0.00 -0.01 | -1.42 -1.48", "O6 | -1.45 -0.59 1.09 | -0.05 -0.03 0.02 | 0.00 -0.01 | -1.42 -1.48", "La1 | 0.00 0.00 3.25 | 0.01 0.01 -0.04 | 0.00 0.00 | 2.20 2.19", "La2 | 0.00 0.00 -3.25 | -0.01 -0.01 0.04 | 0.00 0.00 | 2.20 2.19", "La3 | 2.68 1.54 1.08 | -0.02 -0.01 -0.01 | 0.00 0.00 | 2.19 2.19", "La4 | -2.68 -1.54 -1.08 | 0.02 0.01 0.01 | 0.00 0.00 | 2.19 2.19", "La5 | 0.00 3.09 -1.08 | -0.01 -0.01 0.01 | 0.00 0.00 | 2.19 2.19", "La6 | 0.00 -3.09 1.08 | 0.01 0.01 -0.01 | 0.00 0.00 | 2.19 2.19", "La7 | -2.68 1.55 1.09 | 0.02 -0.01 -0.02 | 0.00 0.00 | 2.19 2.19", "Al1 | -2.70 1.55 -2.19 | -0.02 0.02 -0.01 | 0.00 0.00 | 2.59 2.59", "Al2 | 2.70 -1.55 2.19 | 0.02 -0.02 0.01 | 0.00 0.00 | 2.59 2.59"]}, "curves_in_HSE06": {"columns": "x | Q in u½Å | the cell's energy in eV above its own minimum, of Co_Al(0) | of Co_Al(-1). Brackets mark a point that the curve leaves out, as one charge's electrons are changing their state there or before it, and a dash one that wasn't obtained.", "points": ["-1.51 | -2.91 | 2.616 | –", "-1.13 | -2.17 | 1.413 | –", "-0.75 | -1.45 | 0.610 | –", "-0.38 | -0.72 | 0.147 | (1.864)", "0.00 | 0.00 | 0.000 | 1.025", "0.25 | 0.48 | 0.063 | 0.573", "0.50 | 0.96 | 0.249 | 0.253", "0.75 | 1.44 | 0.551 | 0.063", "1.00 | 1.92 | 0.967 | 0.000", "1.37 | 2.64 | 1.788 | 0.138", "1.78 | 3.41 | 2.943 | 0.595", "2.20 | 4.22 | 4.419 | 1.401", "2.63 | 5.06 | 6.238 | 2.602"]}, "host_crystal": {"primitive_cell_Å": ["-2.6844 1.5498 4.3704", "-2.6844 -1.5498 -4.3704", "0.0000 -3.0997 4.3704"], "supercell_matrix": [[-1, 1, -1], [-1, 1, 3], [3, 1, -1]], "nearest_image_Å": 13.1, "means_over_directions_in_r²SCAN": {"optical_permittivity": 4.42, "static_permittivity": 27.1, "mean_longitudinal_optical_phonon_meV": 78}, "masses_of_one_band_and_valley_in_HSE06": {"electron": {"density_of_states": 0.57, "harmonic_mean": 0.56}, "hole": {"density_of_states": 2.6, "harmonic_mean": 1.6}}}, "notes_on_the_results": {"notes_with_values_in_HSE06_unless_they_name_another_method": ["At its own structure Co_Al(0) has a lower electronic state than the one whose values are given: by 0.07 eV in DD-r²SCAN (net spin 0 μB).", "At the other charge's structure Co_Al(0) has a lower electronic state than the one whose values are given: by 0.17 eV in HSE06 (net spin 4 μB), 0.45 eV in DD-r²SCAN (net spin 4 μB), 0.17 eV in HISS (net spin 4 μB) and 0.08 eV in r²SCAN (net spin 0 μB).", "This Co_Al(-1) lies 0.60 eV above the lowest that was found at that charge, which has a net spin of 3 μB against this one's 1. The level between the two charges' lowest states is at 2.57 eV from the valence band's edge.", "At its own structure Co_Al(-1) has a lower electronic state than the one whose values are given: by 0.53 eV in HSE06 (net spin 3 μB), 0.59 eV in DD-r²SCAN (net spin 3 μB), 0.49 eV in HISS (net spin 3 μB) and 0.24 eV in r²SCAN (net spin 3 μB).", "At the other charge's structure Co_Al(-1) has a lower electronic state than the one whose values are given: by 0.32 eV in HSE06 (net spin 3 μB), 0.42 eV in DD-r²SCAN (net spin 3 μB), 0.26 eV in HISS (net spin 3 μB) and 0.09 eV in r²SCAN (net spin 3 μB).", "One carrier changes the net spin by only 1 μB, so no single capture joins the two charges' lowest states.", "In DD-r²SCAN and HISS a second electron changes its orbital between the two states, so a real capture probably passes through an excited state."]}, "run_times": ["HSE06 relaxation and search for lower electronic states in our DFT code, 4 runs (160 atoms): 51 to 211 s each on one H100.", "HSE06 in our DFT code: both charges' relaxations, the points of both curves, and the searches for lower electronic states (160 atoms): 457 s on one H100.", "HSE06 relaxation of the perfect supercell, and band edges in the primitive cell, in our DFT code (160 atoms): 13 s on one H100.", "HSE06 electron–phonon couplings with the band edges in our DFT code (160 atoms): 187 s on one H100.", "DD-r²SCAN in our DFT code: both charges' relaxations, the points of both curves, and the searches for lower electronic states (160 atoms): 924 s on one H100.", "DD-r²SCAN relaxation of the perfect supercell, and band edges in the primitive cell, in our DFT code (160 atoms): 14 s on one H100.", "HISS in our DFT code: both charges' relaxations, the points of both curves, and the searches for lower electronic states (160 atoms): 681 s on one H100.", "HISS relaxation of the perfect supercell, and band edges in the primitive cell, in our DFT code (160 atoms): 25 s on one H100.", "r²SCAN in our DFT code: both charges' relaxations, the points of both curves, and the searches for lower electronic states (160 atoms): 2,965 s on 32 vCPUs (AMD EPYC 9755).", "r²SCAN relaxation of the perfect supercell, and band edges in the primitive cell, in our DFT code (160 atoms): 40 s on 32 vCPUs (Intel Xeon)."]}